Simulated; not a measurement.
{"formula": "Nb6W2Mo", "space_group": "C2/m", "property": "electric field gradients and quadrupole couplings", "method": {"name": "r²SCAN", "program": "dft", "known_error": "In our tests on 74 crystals, 83 quadrupole couplings of various elements lay typically 10% from the measured ones, and within 25% four times in five, though small ones can be far off."}, "notes": ["The gradients are for atoms at rest. Vzz is the tensor's principal value of largest size. A coupling is the size of eQVzz/h, for the isotope's tabulated quadrupole moment Q (Stone, IAEA, INDC(NDS)-0833, 2021). A site's number counts its element's sites in the structure's order.", "Spin–orbit coupling is left out, which can move the gradients at and beside W. In our tests it moved some heavy elements' by next to nothing, and Bi's in Bi₂Se₃ by over half.", "We haven't compared a gradient at W with measurement, so the known error doesn't cover it."], "caution": "Some of these results are doubtful; see the notes after them.", "values": {"sites": {"Nb1": {"Vzz_1e21_V_per_m2": 1.76, "asymmetry": 0.86, "Vzz_axis": "at 87° to its shortest bond (to W)", "isotope": "93Nb", "quadrupole_coupling_size_MHz": 13.6, "highest_NQR_line_MHz": 2.13}, "Nb2": {"Vzz_1e21_V_per_m2": 3.06, "asymmetry": 0.96, "Vzz_axis": "at 35° to its shortest bond (to Nb)", "isotope": "93Nb", "quadrupole_coupling_size_MHz": 23.7, "highest_NQR_line_MHz": 3.64}, "Nb3": {"Vzz_1e21_V_per_m2": -3.69, "asymmetry": 0.73, "Vzz_axis": "at 36° to its shortest bond (to Mo)", "isotope": "93Nb", "quadrupole_coupling_size_MHz": 28.6, "highest_NQR_line_MHz": 4.55}, "W": {"Vzz_1e21_V_per_m2": 3.4, "asymmetry": 0.33}, "Mo": {"Vzz_1e21_V_per_m2": -3.86, "asymmetry": 0.45, "isotope": "95Mo", "quadrupole_coupling_size_MHz": 2.05, "highest_NQR_line_MHz": 0.595}}}, "structure": {"cell": {"a": 10.254, "b": 3.233, "c": 9.774, "beta": 107.79}, "sites": [["Nb", "4i", 0.002, 0, 0.3302], ["Nb", "4i", 0.3301, 0, 0.4405], ["Nb", "4i", 0.3334, 0, 0.1096], ["W", "4i", 0.3368, 0, 0.7829], ["Mo", "2a", 0, 0, 0]], "relaxed_in": "r²SCAN", "starting_structure": "a calculated one from the Alexandria database"}, "ground_state": {"method": "r²SCAN", "program": "dft", "energy_above_hull_meV_per_atom": 27, "magnetic_order": "none"}, "notes_on_the_results": {"notes": ["By Löwdin's projections, Nb1's d orbitals hold 4.37 electrons, and dxy + dx²−y² − (dxz + dyz)/2 − dz² is +0.02, with z along the axis of Vzz; Nb2's d orbitals hold 4.37 electrons, and dxy + dx²−y² − (dxz + dyz)/2 − dz² is −0.03, with z along the axis of Vzz; Nb3's d orbitals hold 4.34 electrons, and dxy + dx²−y² − (dxz + dyz)/2 − dz² is +0.02, with z along the axis of Vzz. These counts move charge from anions to cations, so they compare only between sites with like neighbours, and to about 0.03 electron. A positive imbalance makes Vzz more positive, but uneven p orbitals, which aren't counted, often outweigh it.", "At W and Mo, a coarser mesh of k-points may change the gradient by up to a quarter, or by 0.04 × 10²¹ V/m² where it is small.", "Where the asymmetry is near 1, Vzz's sign and axis say little."]}, "run_times": {"this_property": ["r²SCAN single point with electric field gradients, 2 runs (9 atoms): 18 s (1,458 k-points) and 29 s (2,625 k-points) on 16 vCPUs (AMD EPYC).", "r²SCAN single point (9 atoms, 576 k-points): 13 s on 16 vCPUs (AMD EPYC).", "Together these used 16 vCPU-minutes."]}}